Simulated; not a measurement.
{"formula": "Pb5Ge3O11", "space_group": "P-6", "property": "spin–orbit splittings at the band edges", "method": {"name": "r²SCAN with spin–orbit coupling", "program": "dft", "known_error": "In our tests on 11 semiconductors with no atom heavier than tellurium, r²SCAN's split-off energies were typically 5% under the measured ones (in Carrier and Wei, arXiv:cond-mat/0403409), while its gaps are usually too narrow, and its spin splittings have had only one test against measurement (Sakano et al., arXiv:1205.3005)."}, "notes": ["The bands, and so the gap, were made self-consistent with spin–orbit coupling, with no atom moved.", "Coordinates of k are in the reciprocal axes of the conventional cell.", "The remaining notes are on the crystal's structure and ground state.", "The gap in r²SCAN is typically 20 to 30% too narrow, by our tests.", "With spin–orbit coupling a gap in r²SCAN is usually too narrow, so it needn't be nearer the real one than the gap without."], "caution": "The crystal's structure or ground state is in some doubt; see the notes after the results.", "values": {"r²SCAN_gap_without_the_coupling_eV": 2.7, "r²SCAN_gap_with_the_coupling_eV": 2.55, "valence_top_at": "A", "conduction_bottom_at": "near k = (0.08, 0.42, 0)", "valence_spin_splitting_meV": 0, "valence_spin_splitting_coefficient_α_eV_Å": "under 0.05", "conduction_spin_splitting_meV": 42, "conduction_spin_splitting_coefficient_α_eV_Å": 0.36}, "measured": ["Measured on Pb5Ge3O11 (P3): band gap 3.2 eV (single crystal, approximate)."], "structure": {"cell": {"a": 10.246, "c": 10.697}, "sites": [["Pb", "1a", 0, 0, 0], ["Pb", "1c", "1/3", "2/3", 0], ["Pb", "2g", 0, 0, 0.3256], ["Pb", "2h", "1/3", "2/3", 0.3385], ["Pb", "3k", 0.4116, 0.0797, 0.5], ["Pb", "6l", 0.4049, 0.3332, 0.183], ["Ge", "3k", 0.0507, 0.724, 0.5], ["Ge", "6l", 0.0601, 0.3486, 0.1526], ["O", "3j", 0.0236, 0.4015, 0], ["O", "3k", 0.08, 0.2494, 0.5], ["O", "3k", 0.1482, 0.6237, 0.5], ["O", "6l", 0.1795, 0.0248, 0.1656], ["O", "6l", 0.1827, 0.7412, 0.1598], ["O", "6l", 0.3239, 0.2492, 0.3736], ["O", "6l", 0.4327, 0.0088, 0.2635]], "relaxed_in": "r²SCAN", "starting_structure": "a calculated one from the Materials Project"}, "ground_state": {"method": "r²SCAN", "program": "dft", "energy_above_hull_meV_per_atom": 1, "magnetic_order": "none"}, "notes_on_the_results": {"notes": ["Without the coupling, neither edge is a threefold level that lies clear of the other bands, so no split-off energy is given.", "Spins at the valence edge: the band's two branches lie within 1 meV of each other. Near A they have no splitting that is linear in k, or one with a coefficient under 0.05 eV Å.", "Spins at the conduction edge: the band's two branches lie 42 meV apart. The edge lies 0.059 Å⁻¹ from M, where time reversal makes them meet, and 11 meV lower than the band there. Near M they part by 2αk, with a linear coefficient α of 0.36 eV Å roughly along [1 3 0], 0.13 along [0 0 1], and next to nothing at right angles to both. The spins mix Rashba's pattern with Dresselhaus's. Their component along any one axis makes up at most 90% of their squared length, with each direction of k weighted by its splitting squared. Rashba's pattern makes up 46% of the spins' squared length, with the same weights.", "The remaining notes are on the crystal's structure and ground state.", "The ground state's band edges weren't searched for again with spin–orbit coupling, so its gap with that may be too wide."]}, "run_times": {"this_property": ["r²SCAN+SOC single point with band energies (57 atoms, 3×3×3 k-mesh, with a search for the band edges over many further k-points): 4.0 min on 16 vCPUs (AMD EPYC)."]}}